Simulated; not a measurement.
{"property": "core-level binding energies and their shifts (XPS)", "surface": "bare Ru(0001)", "species": "HCOOH (formic acid), after a reaction on the surface. It is split into CHO2 (bonded to the surface's Ru) and H (bonded to the surface's Ru). Within the adsorbate 1 C–H bond opened.", "series": ["Core levels of the products of the adsorption of the carboxylic acids, RCOOH, on bare Ru(0001), changing the group R", "Core levels of the products of the adsorption of HCOOH on the close-packed faces of bare metals, changing the metal", "Core levels of the products of the adsorption of HCOOH on the metals, nitrides and oxides that meet in selective deposition, changing the surface", "Core levels of the products of the adsorption of HCOOH on Ru(0001), changing how the surface is ended"], "slab": "The slab was cut from the bulk crystal, with 4 atomic layers. The lowest 2 are held at the bulk's places. Here its cell has 64 Ru, 2 O, C and 2 H in all, on 1.01 nm², which makes 0.99 of the added species per nm².", "definition": "A binding energy is the energy that takes one electron out of that atom's core shell, with the other electrons relaxed and the nuclei held, as in the main line of an X-ray photoelectron spectrum (XPS). It counts from the Fermi level. For a shift from a gas, the clean face's work function is added. A shift is this line less the other, so that a positive one is a higher binding energy. Its initial-state part is the change in the depth of the shell's Kohn–Sham level without a hole, and its final-state part is the rest, which is negative where the hole is better screened. Satellites, multiplets and vibrations are left out.", "method": "Plane-wave PAW DFT in VASP 6.6.1, in r²SCAN, RPBE and PBEsol, all on that one structure, with a cutoff of 450 eV, real-space projectors, Gaussian smearing of 0.15 eV, a shifted 3×3 mesh, and the Coulomb kernel cut off across the vacuum. The PAW files are Ru, O, C and H. Each energy is the difference of two self-consistent total energies, with and without the hole (ΔSCF). The hole is spherical and has no spin, and the rest of the core is frozen. The runs have no spin. The electron goes to the Fermi level. Our own classical correction, for a charge and its mirror image with the calculated dipole, takes out the repulsion of the hole's periodic images. Charges are Bader's, from critic2, and count the hole's own. They're only a rough guide to a shift, since a hole makes its atom's basin swell, and the border between two atoms of one element moves easily. So a species' gain of Bader electrons overstates what the hole draws from the slab, most of all where its atom is bonded to the surface. A bond here is a distance within about 0.4 Å of the sum of two covalent radii.", "scale": "The calculation gives only differences, so each functional is made to match one measured line of each element, which no shift depends on: O 1s at 539.9 eV in H2O gas (as given by Ozaki et al., 2016); C 1s at 290.84 eV in CH4 gas (as given by Wang and Chong, 2025); Ru 3d5/2 at 280 eV from the Fermi level in ruthenium (as given by the X-Ray Data Booklet).", "known_errors": "Our lab check was on faces of metals, clean and with atoms or small molecules. r²SCAN missed 19 measured shifts of the substrate's own top atoms by 0.07 eV on average, or 20% of their mean size (RPBE by 0.06 eV and PBEsol by 0.06 eV), and by 0.1 at most, and had the right sign in 15 of the 15 of 0.2 eV or more. It missed 34 binding energies by 0.20 eV on average, or 0.05% (RPBE by 0.26 eV and PBEsol by 0.27 eV), and by 0.7 at most. In a change of those from one species or surface to another it missed by 0.29 eV, or 23% of the changes' mean size. That met our own marks. On the molecules by which we chose the PAW files, r²SCAN's shifts differed on average from those of all-electron PySCF, whose whole core relaxes, by 0.03 eV for O (2%; 8 molecules; 0.05 eV in the final-state part alone), 0.05 eV for C (1%; 10 molecules; 0.03 eV in the final-state part alone) and 0.34 eV for Ru (5%; 3 molecules; 0.07 eV in the final-state part alone). In tests on Al, Cu or Ru, a line moved by 0.02 eV on average and 0.07 at most with the holes twice as far apart, at the same coverage (6 holes, in PBEsol); by 0.01 eV on average and 0.02 at most with a finer k-mesh (6 holes, in PBEsol); by 0.04 eV on average and 0.14 at most with a cutoff of 600 eV and exact projectors (6 holes, in r²SCAN). At the top of a tall species the holes' distance moved one by 0.11 eV. No thicker slab of a metal was tested. No shift of a surface species from a free molecule was checked against measurements, and such a one also has the error of the face's vacuum level. The lines are for this coverage, and include the field of the species in the other cells. In three PBEsol tests outside metals, a quarter of the coverage moved a line by 0.14 to 0.37 eV, or 14 to 27% of the species' change to the vacuum level. A line also depends on its structure: bonds 0.02 Å shorter moved one molecule's Hf 4f by 0.22 eV.", "substrate": {"about": "Its own lines are of a hole in a supercell of 96 atoms of the bulk crystal, at the slab's calculated lattice. The scales' crystals have lattices of their own, so even a pure metal's line can differ a little from the one that sets its scale.", "binding_energy_eV": {"Ru 3d5/2": {"r²SCAN": 279.99, "RPBE": 280.0, "PBEsol": 279.99}}, "clean_face's_work_function_eV": {"r²SCAN": 5.05, "RPBE": 4.87, "PBEsol": 5.17}, "work_function_with_the_species_in_r²SCAN_eV": 4.69}, "lines": [{"line": "O 1s", "atom": "O1", "which_is": "O in CHO2, bonded to C, and to Ru of the surface", "atoms_like_it_with_itself": 1, "bond_lengths_ang": {"C": [1.26], "surface Ru": [2.16]}, "height_over_the_clean_face's_outermost_heavy_atom_ang": 2.1, "binding_energy_eV": {"r²SCAN": 531.06, "RPBE": 531.06, "PBEsol": 531.19}, "shifts": [{"from": "free HCOOH's O bonded to C", "eV": {"r²SCAN": -2.77, "RPBE": -2.87, "PBEsol": -2.59}, "initial-state_part_in_r²SCAN_eV": 1.4, "final-state_part_in_r²SCAN_eV": -4.17}], "in_r²SCAN": {"bader_charge_without_and_with_the_hole_e": [-1.16, -0.76], "species'_gain_of_bader_electrons_with_the_hole": 0.7, "correction_for_the_hole's_images_already_included_eV": -0.01}}, {"line": "C 1s", "atom": "C2", "which_is": "C in CHO2, bonded to 2 O, and to Ru of the surface", "atoms_like_it_with_itself": 1, "bond_lengths_ang": {"O": [1.26, 1.33], "surface Ru": [2.03]}, "height_over_the_clean_face's_outermost_heavy_atom_ang": 1.9, "binding_energy_eV": {"r²SCAN": 286.68, "RPBE": 286.56, "PBEsol": 286.74}, "shifts": [{"from": "free HCOOH's C bonded to H and 2 O", "eV": {"r²SCAN": -4.0, "RPBE": -4.0, "PBEsol": -3.67}, "initial-state_part_in_r²SCAN_eV": 0.67, "final-state_part_in_r²SCAN_eV": -4.67}], "in_r²SCAN": {"bader_charge_without_and_with_the_hole_e": [1.29, 0.34], "species'_gain_of_bader_electrons_with_the_hole": 0.99, "correction_for_the_hole's_images_already_included_eV": 0.0}}, {"line": "O 1s", "atom": "O3", "which_is": "O in CHO2, bonded to H and C", "atoms_like_it_with_itself": 1, "bond_lengths_ang": {"H": [0.97], "C": [1.33]}, "height_over_the_clean_face's_outermost_heavy_atom_ang": 3.0, "binding_energy_eV": {"r²SCAN": 533.22, "RPBE": 533.19, "PBEsol": 533.19}, "shifts": [{"from": "free HCOOH's O bonded to H and C", "eV": {"r²SCAN": -2.49, "RPBE": -2.6, "PBEsol": -2.4}, "initial-state_part_in_r²SCAN_eV": 0.53, "final-state_part_in_r²SCAN_eV": -3.02}], "in_r²SCAN": {"bader_charge_without_and_with_the_hole_e": [-1.19, -0.75], "species'_gain_of_bader_electrons_with_the_hole": 0.63, "correction_for_the_hole's_images_already_included_eV": -0.06}}, {"line": "Ru 3d5/2", "atom": "Ru4", "which_is": "surface Ru bonded to H and 9 Ru, and to C of the species", "atoms_like_it_with_itself": 1, "bond_lengths_ang": {"H": [1.84], "Ru": "2.65 to 2.78", "species C": [2.03]}, "height_over_the_clean_face's_outermost_heavy_atom_ang": 0.1, "binding_energy_eV": {"r²SCAN": 279.84, "RPBE": 279.85, "PBEsol": 279.83}, "shifts": [{"from": "the substrate's own line", "eV": {"r²SCAN": -0.16, "RPBE": -0.15, "PBEsol": -0.16}, "initial-state_part_in_r²SCAN_eV": -0.2, "final-state_part_in_r²SCAN_eV": 0.04}], "in_r²SCAN": {"bader_charge_without_and_with_the_hole_e": [0.14, -0.17], "correction_for_the_hole's_images_already_included_eV": 0.0}}, {"line": "Ru 3d5/2", "atom": "Ru5", "which_is": "surface Ru bonded to H and 9 Ru", "atoms_like_it_with_itself": 2, "bond_lengths_ang": {"H": [1.93], "Ru": "2.56 to 2.78"}, "height_over_the_clean_face's_outermost_heavy_atom_ang": 0.0, "binding_energy_eV": {"r²SCAN": 279.6, "RPBE": 279.62, "PBEsol": 279.63}, "shifts": [{"from": "the substrate's own line", "eV": {"r²SCAN": -0.39, "RPBE": -0.38, "PBEsol": -0.37}, "initial-state_part_in_r²SCAN_eV": -0.3, "final-state_part_in_r²SCAN_eV": -0.09}], "in_r²SCAN": {"bader_charge_without_and_with_the_hole_e": [0.03, -0.25], "correction_for_the_hole's_images_already_included_eV": 0.0}}, {"line": "Ru 3d5/2", "atom": "Ru6", "which_is": "surface Ru bonded to 9 Ru, and to O of the species", "atoms_like_it_with_itself": 1, "bond_lengths_ang": {"Ru": "2.59 to 2.76", "species O": [2.16]}, "height_over_the_clean_face's_outermost_heavy_atom_ang": 0.0, "binding_energy_eV": {"r²SCAN": 279.84, "RPBE": 279.85, "PBEsol": 279.87}, "shifts": [{"from": "the substrate's own line", "eV": {"r²SCAN": -0.16, "RPBE": -0.15, "PBEsol": -0.12}, "initial-state_part_in_r²SCAN_eV": -0.09, "final-state_part_in_r²SCAN_eV": -0.07}], "in_r²SCAN": {"bader_charge_without_and_with_the_hole_e": [0.18, -0.12], "correction_for_the_hole's_images_already_included_eV": 0.0}}], "agreement_of_the_functionals": {"shifts_whose_sign_they_agree_on": 6, "shifts_whose_sign_they_disagree_on": 0, "their_mean_span": "0.14 eV, or 9% of the shifts' mean size"}, "clean_face's_top_atoms'_binding_energies_in_r²SCAN_eV": ["Ru bonded to 9 Ru, 0.0 Å deep: 279.65", "Ru bonded to 12 Ru, 2.0 Å deep: 280.16"], "structure": {"about": "In Å, with z along the outward normal. The atoms with lines are numbered, and the rest of the species and the slab's nearest atoms follow.", "cell_ang": [[10.788, 0.0, 0.0], [-5.394, 9.343, 0.0], [0.0, 0.0, 21.0]], "atoms": ["O1 0.00 0.00 0.00", "C2 0.75 -1.01 -0.16", "O3 1.41 -1.46 0.90", "Ru4 0.75 -1.99 -1.94", "Ru5 -2.03 -2.04 -2.05", "Ru6 -0.62 0.34 -2.04", "H 1.17 -0.89 1.66", "H -0.60 -2.83 -1.02", "Ru -3.32 -1.24 -4.12", "Ru -1.97 -3.58 -4.11", "Ru -1.98 1.10 -4.11", "Ru 0.72 1.09 -4.12", "Ru -0.62 -1.25 -4.11", "Ru -4.67 -2.02 -2.07", "Ru 2.07 -1.25 -4.12", "Ru -3.33 -4.35 -2.07", "Ru -3.34 0.32 -2.07", "Ru 3.43 -2.03 -2.06", "Ru 2.10 0.35 -2.07", "Ru -1.99 2.68 -2.07", "Ru 0.73 2.68 -2.07", "Ru 0.72 -3.59 -4.14", "Ru 2.08 -4.36 -2.07", "Ru -0.64 -4.39 -2.05"]}, "run_times": ["the ground state of a slab in VASP, in PBEsol and then RPBE and then r²SCAN (69 atoms): 1,387 s on 16 vCPUs (AMD EPYC).", "a core hole of a slab in VASP, in PBEsol and then RPBE and then r²SCAN, 6 runs (69 atoms): 1,171 to 1,817 s each on 16 vCPUs (AMD EPYC)."]}